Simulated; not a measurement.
{"formula": "W2N", "space_group": "P6_3/mmc", "property": "electric field gradients and quadrupole couplings", "method": {"name": "r²SCAN", "program": "dft", "known_error": "In our tests on 74 crystals, 83 quadrupole couplings of various elements lay typically 10% from the measured ones, and within 25% four times in five, though small ones can be far off."}, "notes": ["The gradients are for atoms at rest. Vzz is the tensor's principal value of largest size. A coupling is the size of eQVzz/h, for the isotope's tabulated quadrupole moment Q (Stone, IAEA, INDC(NDS)-0833, 2021).", "Spin–orbit coupling is left out, which can move the gradients at and beside W. In our tests it moved some heavy elements' by next to nothing, and Bi's in Bi₂Se₃ by over half.", "We haven't compared a gradient at W with measurement, so the known error doesn't cover it."], "caution": "Some of these results are doubtful; see the notes after them.", "values": {"sites": {"W": {"Vzz_1e21_V_per_m2": -1.61, "asymmetry": 0.0}, "N": {"Vzz_1e21_V_per_m2": 0.73, "asymmetry": 0.0, "Vzz_axis": "along c", "isotope": "14N", "quadrupole_coupling_size_MHz": 0.362, "highest_NQR_line_MHz": 0.271}}}, "structure": {"cell": {"a": 2.85, "c": 10.33}, "sites": [["W", "4f", "1/3", "2/3", 0.6118], ["N", "2c", "1/3", "2/3", 0.25]], "relaxed_in": "r²SCAN", "starting_structure": "a calculated one from the Alexandria database"}, "ground_state": {"method": "r²SCAN", "program": "dft", "energy_above_hull_meV_per_atom": 72, "magnetic_order": "none"}, "notes_on_the_results": {"notes": ["By Löwdin's projections, N's p orbital along the axis of Vzz holds 1.39 electrons, and the two across it 1.40 each on average. These counts move charge from anions to cations, so they compare only between sites with like neighbours, and to about 0.03 electron. In our tests an imbalance of under 0.2 electron followed the gradient poorly.", "At W, a coarser mesh of k-points may change the gradient by up to a quarter, or by 0.04 × 10²¹ V/m² where it is small."]}, "run_times": {"this_property": ["r²SCAN single point with electric field gradients, 2 runs (6 atoms): 8 s (3,388 k-points) and 16 s (6,728 k-points) on 4 vCPUs (AMD EPYC).", "r²SCAN single point (6 atoms, 1,445 k-points): 6 s on 4 vCPUs (AMD EPYC).", "Together these used 2.0 vCPU-minutes."]}}